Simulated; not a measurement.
{"case": "Ti in place of Ni at the interface of NiGe(001) on Ge(001)", "method": "The results below are calculated by density functional theory, and not measured. Each follows the name of its functional. The learned potential PET-MAD relaxed 250 starting structures. From its lowest and undistorted sites, r²SCAN in our DFT code (PAW, 500 eV, Gaussian smearing of 0.1 eV) relaxed 28 to 0.02 eV/Å on a shifted 3×2 k-mesh, and gave the listed sites' values on 5×4. The slab has a dipole correction. Its two ends are held, at the distance that PET-MAD's relaxation or else the clean cell gave, unless r²SCAN's stress across it was over 0.3 GPa and so reset that. HSE06, also in our DFT code, ran on the whole cell at r²SCAN's structures. Its value is its difference from r²SCAN on 2×2, added to r²SCAN's. Taking that on 2×2 with another shift instead moves the energies and shifts that are given by up to 0.03 eV. For 2 of HSE06's sites our DFT code warned that a state with a gap or unpaired electrons might lie lower, which wasn't pursued. Band edges are the bulk crystal's in the same functional, placed in the cell by the potential at its atoms. A site has spin only where a moment is given. Nothing has spin–orbit coupling.", "check_against_measurements": "This method failed its check against measurements: r²SCAN missed 14 segregation and partition energies at silicides and germanides by 0.46 eV (root mean square), against 0.28 eV for guessing zero, though nearly all of those rest on one study each and about half weren't at equilibrium. Its shifts at the lowest site missed 22 measured changes in the effective barrier, mostly at unknown densities of dopant, by 0.26 eV, against 0.29 eV for guessing no change, and had the right sign for only 11 of the 15 that were 0.1 eV or more. No measurement tested the segregation energy from the semiconductor's interior, which site is lowest, the barriers themselves, or any value in HSE06 or at the lower density.", "numerical_checks": "In 24 cases at contacts, r²SCAN single points in VASP came within 0.08 eV of our DFT code's for one segregation energy each and any shift, and a finer k-mesh moved those by up to 0.04 eV. A longer search found no lower site for that energy but for a form of Se in Si that only a dense sheet can take. A slab thinner by a fifth moved four dopants' energies at one contact by up to 0.07 eV from the semiconductor's interior and 0.13 eV from the metal's.", "limits": "This is one ordered interface at 0 K, with one dopant atom in each cell. It has no steps, dislocations, vacancies, clusters or second phases, which can dominate a real sample, and nothing tests whether so much of the dopant would dissolve.", "interface": "Calculated figures here are r²SCAN's, unless another method is named. NiGe (MnP type, space group Pnma, with a = 5.31, b = 3.45 and c = 5.80 Å before straining) is laid with its (001) face on Ge(001), and its [2 1 0] direction along the semiconductor's [0 1 0]. The semiconductor has r²SCAN's own lattice, and the contact is strained to fit it, by +1.7% along that direction and +3.8% across it, with a shear strain of 0.8%. That leaves it under a mean tension of 3.8 GPa, which a relaxed film lacks. That stress lowers a dopant's energy inside the contact by about 0.12 eV for each 5 Å³ that it adds, and does the opposite for one that shrinks the crystal. This orientation was picked because it fits a small cell, and needn't be the one in which a real film grows. The Ge ends in a plane of 5 Ge (a whole one has 6), with 1 bond between those atoms. The next plane has 1 Ni, and the one over it 1 Ge. At the interface, 1 Ni lies off the contact's own sites, and is counted with it. The bonds from the semiconductor to the contact, up to 1.2 times the sum of the covalent radii, are 7 Ge–Ni of 2.35 to 2.53 Å and 5 Ge–Ge of 2.43 to 2.80 Å. The slab has 30 Å of the semiconductor under 17 Å of the contact. The contact's far face is held on the strained crystal's sites, and is bare. Hydrogen closes every bond of the semiconductor's far face. In r²SCAN the Fermi level lies in or close to the valence band, so carriers bend the bands, by 0.06 eV between a depth of 8 Å and where the barrier is read. A test of whether the clean slab would keep a magnetic moment gave no result. The learned potential PET-MAD searched over where each crystal ends and how the two lie, with single atoms of Ni and Ge added or removed, and r²SCAN relaxed 10 of its lowest structures. The lowest of those was taken. Short anneals with that potential then found no lower arrangement of the same atoms. The search may have missed a lower structure, and kept only abrupt ones, so any mixing or further reaction of the two crystals is left out. The structure wasn't compared with a measured one.", "definitions": "The segregation energy is that of the cell with Ti on the lowest site found at the interface, less that with it on the lowest found in one side's interior, both in place of Ni. It is negative where the dopant prefers the interface, which reaches from about 3.7 Å under the boundary to 3.6 Å over it. The boundary is the height at which Ge, below, meets NiGe. The energies in sites count from that lowest site at the interface. Every cell is neutral and has one dopant, so in an interior too the dopants form a sheet. Its carriers can pass to the other side, 1 to 2 nm away, so that reference isn't a bulk crystal's at a set Fermi level. The shift is the doped cell's barrier for electrons less the clean cell's, from the electrostatic potential at the deep atoms of each side, so that it includes any band bending in the first 1 to 2 nm. The barrier for holes changes by as much the other way. A barrier lies between the Fermi level and a band edge of bulk Ge, and is negative where the Fermi level is in that band. Ti was also tried in place of Ge or as an interstitial, with DFT only where the potential put that near the lowest. Sites that replace different atoms are compared at the chemical potentials that the crystals Ge and NiGe set.", "warnings": ["HSE06 had a coarse k-mesh here, on which other contacts' shifts were up to about 0.1 eV off.", "In r²SCAN the fit leaves NiGe under a mean tension of 3.8 GPa, which can move a misfitting dopant's energy there by tenths of an eV from a relaxed film's.", "There is no value at a lower density, so how far the results are from a lone dopant's is untested.", "Some of these results are doubtful; see the notes after them."], "dopant_density_in_1e14_per_cm2": 1.03, "segregation_energy_eV": {"from the interior of NiGe": {"r2SCAN": -1.18, "HSE06": -1.32}}, "electron_barrier_shift_eV": {"r2SCAN": -0.02, "HSE06": -0.05}, "lowest_site_at_the_interface": {"relaxed_in": "r2SCAN", "place": "the fifth atomic layer of NiGe", "sort": "in place of Ni", "height_over_the_boundary_A": 2.0, "neighbours": "7 Ge at 2.52 to 2.99 Å and 4 Ni at 2.65 to 3.16 Å", "replaces_atom": 162, "moved_off_that_site_A": 0.7}, "barriers_eV": {"r2SCAN": {"clean": {"for electrons": 0.38, "for holes": -0.03}, "doped": {"for electrons": 0.36, "for holes": -0.01}}, "HSE06": {"clean": {"for electrons": 0.73, "for holes": 0.01}, "doped": {"for electrons": 0.68, "for holes": 0.06}}}, "over_all_sorts_of_site_in_r2SCAN": {"lowest_sort": {"at the interface": "in place of Ni", "inside Ge": "in place of Ge", "inside NiGe": "in place of Ni"}, "segregation_energy_eV": {"from the interior of Ge": -2.72, "from the interior of NiGe": -1.18}, "electron_barrier_shift_eV": -0.02}, "sites": [{"relaxed_in": "r2SCAN", "place": "the interior of Ge", "sort": "in place of Ge", "height_over_the_boundary_A": -15.8, "neighbours": "4 Ge at 2.52 Å", "replaces_atom": 58, "counts_as_the_interface": false, "energy_eV": {"r2SCAN": 2.72}}, {"relaxed_in": "r2SCAN", "place": "the fourth atomic layer of NiGe", "sort": "in place of Ni", "height_over_the_boundary_A": 1.3, "neighbours": "8 Ge at 2.53 to 2.96 Å and 2 Ni at 2.89 to 3.10 Å", "replaces_atom": 153, "moved_off_that_site_A": 0.8, "counts_as_the_interface": true, "energy_eV": {"r2SCAN": 0.21}, "electron_barrier_shift_eV": {"r2SCAN": -0.05}}, {"relaxed_in": "r2SCAN", "place": "the fifth atomic layer of NiGe", "sort": "in place of Ni", "height_over_the_boundary_A": 2.0, "neighbours": "6 Ge at 2.52 to 2.87 Å and 5 Ni at 2.65 to 3.23 Å", "replaces_atom": 178, "moved_off_that_site_A": 0.6, "largest_move_of_another_atom_A": 0.8, "counts_as_the_interface": true, "energy_eV": {"r2SCAN": 0.47}, "electron_barrier_shift_eV": {"r2SCAN": -0.08}}, {"relaxed_in": "r2SCAN", "place": "the fifth atomic layer of NiGe", "sort": "in place of Ni", "height_over_the_boundary_A": 2.0, "neighbours": "7 Ge at 2.52 to 2.99 Å and 4 Ni at 2.65 to 3.16 Å", "replaces_atom": 162, "moved_off_that_site_A": 0.7, "counts_as_the_interface": true, "energy_eV": {"r2SCAN": 0.0, "HSE06": 0.0}, "electron_barrier_shift_eV": {"r2SCAN": -0.02, "HSE06": -0.05}}, {"relaxed_in": "r2SCAN", "place": "the fifth atomic layer of NiGe", "sort": "in place of Ni", "height_over_the_boundary_A": 2.1, "neighbours": "6 Ge at 2.50 to 2.70 Å and 3 Ni at 2.62 to 3.05 Å", "replaces_atom": 178, "moved_off_that_site_A": 0.5, "counts_as_the_interface": true, "energy_eV": {"r2SCAN": 0.48}, "electron_barrier_shift_eV": {"r2SCAN": -0.02}}, {"relaxed_in": "r2SCAN", "place": "the fifth atomic layer of NiGe", "sort": "in place of Ni", "height_over_the_boundary_A": 2.3, "neighbours": "6 Ge at 2.49 to 2.63 Å and 4 Ni at 2.65 to 3.01 Å", "replaces_atom": 146, "counts_as_the_interface": true, "energy_eV": {"r2SCAN": 0.59}, "electron_barrier_shift_eV": {"r2SCAN": 0.02}}, {"relaxed_in": "r2SCAN", "place": "the interior of NiGe", "sort": "in place of Ni", "height_over_the_boundary_A": 7.3, "neighbours": "7 Ge at 2.48 to 3.17 Å and 4 Ni at 2.65 to 3.00 Å", "replaces_atom": 234, "counts_as_the_interface": false, "energy_eV": {"r2SCAN": 1.19}}, {"relaxed_in": "r2SCAN", "place": "the interior of NiGe", "sort": "in place of Ni", "height_over_the_boundary_A": 8.3, "neighbours": "6 Ge at 2.50 to 2.64 Å and 4 Ni at 2.65 to 2.93 Å", "replaces_atom": 203, "counts_as_the_interface": false, "energy_eV": {"r2SCAN": 1.18, "HSE06": 1.32}}], "change_in_an_electrons_potential_energy": {"about": "In r²SCAN, with the dopant on that lowest site: the median over the other atoms in slices of 4 Å, against the deep atoms of Ge.", "height_over_the_boundary_A": [-29, -26, -21, -18, -14, -10, -6, -2, 2, 6, 10, 14, 17], "eV": [0.0, 0.0, 0.0, 0.0, 0.0, -0.01, -0.03, -0.05, 0.0, 0.0, 0.02, 0.02, 0.02]}, "structures": {"about": "Cartesian positions in Å, both relaxed in r²SCAN. The doped one has the lowest site at the interface, and began from PET-MAD's relaxed structure. Atoms count from 1.", "cell": [[4.013, 8.0261, 0.0], [-8.0261, 8.0261, 0.0], [0.0, 0.0, 61.3944]], "boundary_z": 37.74, "held_atoms": [1, 2, 8, 9, 15, 16, 22, 23, 29, 30, 36, 37, 43, 44, 45, 46, 47, 48, 49, 50, 51, 52, 53, 54, 198, 199, 200, 201, 214, 215, 216, 217, 230, 231, 232, 233, 246, 247, 248, 249, 262, 263, 264, 265], "clean": ["Ge -0.010 2.310 7.882", "Ge -2.016 13.998 9.213", "Ge -6.029 7.983 10.627", "Ge -0.009 12.046 12.042", "Ge -4.022 6.026 13.460", "Ge 1.998 10.033 14.879", "Ge -2.014 4.014 16.298", "Ge -0.009 6.323 7.883", "Ge -6.029 9.985 9.212", "Ge -6.029 11.995 10.627", "Ge -4.022 8.033 12.042", "Ge -4.022 10.040 13.460", "Ge -2.015 6.020 14.878", "Ge -2.014 8.026 16.297", "Ge -0.010 10.336 7.882", "Ge 1.997 5.971 9.213", "Ge 1.997 7.983 10.627", "Ge -4.022 12.046 12.042", "Ge -4.022 14.052 13.460", "Ge -2.015 10.033 14.879", "Ge -2.014 12.040 16.298", "Ge -4.023 6.323 7.883", "Ge 1.997 9.985 9.212", "Ge -2.016 3.969 10.627", "Ge 4.004 8.033 12.042", "Ge -0.009 2.014 13.460", "Ge -2.015 14.046 14.878", "Ge -6.028 8.026 16.297", "Ge -4.023 10.336 7.882", "Ge -2.016 5.972 9.213", "Ge -2.016 7.983 10.627", "Ge -0.009 4.020 12.042", "Ge -0.009 6.026 13.460", "Ge -6.028 10.033 14.879", "Ge 1.999 4.014 16.298", "Ge -4.023 14.349 7.883", "Ge -2.016 9.985 9.213", "Ge -2.016 11.995 10.627", "Ge -0.009 8.033 12.042", "Ge -0.009 10.040 13.460", "Ge 1.998 6.020 14.878", "Ge 1.999 8.026 16.297", "H -0.009 3.816 7.617", "H -0.009 1.657 6.500", "H -0.009 5.671 6.500", "H -0.009 7.829 7.618", "H -0.009 11.842 7.617", "H -0.010 9.683 6.500", "H -4.023 7.829 7.619", "H -4.023 5.671 6.500", "H -4.023 11.842 7.617", "H -4.022 9.683 6.500", "H -4.022 13.697 6.500", "H -4.022 15.855 7.619", "Ge 4.005 8.026 17.717", "Ge -0.008 2.006 19.136", "Ge -2.013 14.047 20.558", "Ge -6.026 8.028 21.979", "Ge -0.006 12.037 23.392", "Ge -4.023 6.017 24.809", "Ge 2.003 10.033 26.246", "Ge -2.017 4.018 27.666", "Ge 4.008 8.020 29.077", "Ge -0.008 4.014 17.718", "Ge -0.007 6.021 19.138", "Ge -6.027 10.032 20.555", "Ge 2.000 4.011 21.974", "Ge -4.019 8.030 23.399", "Ge -4.017 10.037 24.821", "Ge -2.018 6.011 26.226", "Ge -2.010 8.018 27.635", "Ge -0.011 4.024 29.090", "Ge -0.007 8.026 17.716", "Ge -0.007 10.032 19.135", "Ge 2.000 6.021 20.558", "Ge 2.001 8.027 21.979", "Ge -4.018 12.037 23.392", "Ge -4.019 14.041 24.811", "Ge -2.006 10.039 26.237", "Ge -2.008 12.048 27.661", "Ge -0.006 7.999 29.053", "Ge -0.008 12.040 17.718", "Ge -4.020 6.021 19.138", "Ge 1.999 10.032 20.556", "Ge -2.013 4.013 21.973", "Ge 4.007 8.028 23.401", "Ge -0.005 2.011 24.821", "Ge -2.014 14.047 26.232", "Ge -6.029 8.028 27.648", "Ge -0.009 12.045 29.094", "Ge -4.021 8.026 17.716", "Ge -4.020 10.032 19.136", "Ge -2.013 6.022 20.557", "Ge -2.012 8.028 21.979", "Ge -0.007 4.011 23.392", "Ge -0.006 6.014 24.814", "Ge -6.025 10.042 26.243", "Ge 2.004 4.020 27.674", "Ge -4.014 8.033 29.049", "Ge -4.021 12.040 17.718", "Ge -4.020 14.047 19.138", "Ge -2.013 10.031 20.554", "Ge -2.012 12.036 21.973", "Ge -0.005 8.026 23.400", "Ge -0.001 10.035 24.819", "Ge 2.002 6.010 26.231", "Ge 2.007 8.012 27.649", "Ge -4.007 12.050 29.091", "Ge -0.029 2.004 30.486", "Ge -5.980 6.053 31.944", "Ge -6.013 8.086 33.363", "Ge -0.015 12.008 34.835", "Ge -4.318 6.027 36.215", "Ge -1.775 1.861 37.879", "Ge -0.001 6.028 30.527", "Ge -6.032 10.030 31.873", "Ge -6.010 12.011 33.302", "Ge -4.066 8.114 34.875", "Ge -3.799 10.168 36.271", "Ge -2.203 6.168 37.468", "Ge -0.026 9.993 30.462", "Ge 2.022 6.033 31.941", "Ge 2.013 8.049 33.367", "Ge -3.920 12.004 34.624", "Ge -4.042 14.004 36.000", "Ge -1.210 8.295 38.191", "Ge -4.005 6.053 30.491", "Ge 1.957 10.012 31.889", "Ge -2.095 3.999 33.280", "Ge 0.011 0.078 34.796", "Ge 0.062 2.116 36.225", "Ge -2.339 13.780 37.760", "Ge -4.012 10.023 30.482", "Ge -2.023 6.055 31.944", "Ge -2.030 8.030 33.438", "Ge -0.078 3.945 34.606", "Ge -0.122 5.911 36.032", "Ge -5.926 10.801 37.437", "Ge -3.991 14.055 30.525", "Ge -2.008 9.978 31.908", "Ge -1.925 12.002 33.270", "Ge 0.029 8.058 34.825", "Ge 0.100 10.015 36.417", "Ge 1.967 5.280 37.155", "Ni 3.095 8.634 39.692", "Ni -2.247 2.904 40.124", "Ge -6.598 7.987 39.125", "Ge 0.147 2.423 40.828", "Ni -6.157 7.175 42.435", "Ni 0.615 1.540 43.161", "Ge 3.528 7.800 41.950", "Ge -1.731 2.178 43.676", "Ni -3.094 5.468 39.695", "Ni -4.514 8.011 40.343", "Ge -0.934 4.591 39.093", "Ge -2.271 7.292 40.908", "Ni -0.583 3.901 42.495", "Ni -1.793 6.332 43.163", "Ge -2.844 4.540 41.877", "Ge -4.094 7.042 43.650", "Ni -5.825 10.209 39.711", "Ni 1.047 4.676 40.367", "Ge -3.565 9.885 39.184", "Ge -4.652 12.094 40.720", "Ni -2.970 8.851 42.465", "Ni -4.157 11.220 43.079", "Ge -5.332 9.458 41.956", "Ge 1.522 3.786 43.652", "Ni -0.166 7.017 39.842", "Ni -1.299 9.533 40.287", "Ge 2.096 6.549 39.221", "Ge 0.980 8.781 40.874", "Ni 2.642 5.521 42.463", "Ni 1.432 7.948 43.144", "Ge 0.300 6.140 42.010", "Ge -0.908 8.626 43.668", "Ni -2.519 12.136 39.567", "Ni -3.809 14.332 40.331", "Ge -0.286 11.487 39.075", "Ge -5.300 5.755 40.758", "Ni 0.206 10.371 42.417", "Ni -0.932 12.802 43.074", "Ge -2.099 11.117 41.816", "Ge -3.275 13.448 43.619", "Ni -1.884 10.416 37.726", "Ni 3.061 8.699 45.282", "Ni -2.165 3.082 45.933", "Ge -6.627 8.052 44.729", "Ge 0.183 2.424 46.475", "Ni -6.181 7.171 48.081", "Ni 3.070 8.724 50.904", "Ni -2.142 3.105 51.550", "Ni 0.638 1.543 48.737", "Ge -6.627 8.059 50.345", "Ge 3.517 7.818 47.536", "Ge -1.704 2.207 49.292", "Ge 0.184 2.464 52.121", "Ni -6.194 7.193 53.686", "Ni 0.628 1.575 54.348", "Ge 3.508 7.854 53.140", "Ge -1.709 2.236 54.894", "Ni -3.357 5.512 45.270", "Ni -4.542 7.932 45.917", "Ge -1.025 4.827 44.752", "Ge -2.215 7.261 46.469", "Ni -0.576 3.951 48.074", "Ni -3.350 5.516 50.901", "Ni -4.549 7.921 51.549", "Ni -1.767 6.363 48.730", "Ge -1.012 4.848 50.339", "Ge -2.912 4.620 47.529", "Ge -4.103 7.032 49.290", "Ge -2.223 7.279 52.121", "Ni -0.576 3.983 53.686", "Ni -1.780 6.391 54.348", "Ge -2.913 4.644 53.140", "Ge -4.117 7.052 54.894", "Ni -5.758 10.323 45.279", "Ni 1.064 4.686 45.925", "Ge -3.416 9.699 44.712", "Ge -4.613 12.070 46.474", "Ni -2.968 8.778 48.080", "Ni -5.760 10.331 50.900", "Ni 1.063 4.710 51.545", "Ni -4.176 11.183 48.739", "Ge -3.416 9.666 50.344", "Ge -5.306 9.434 47.540", "Ge 1.505 3.814 49.286", "Ge -4.633 12.093 52.121", "Ni -2.984 8.799 53.686", "Ni -4.188 11.206 54.348", "Ge -5.321 9.460 53.140", "Ge 1.501 3.841 54.894", "Ni -0.138 7.110 45.266", "Ni -1.343 9.529 45.934", "Ge 2.203 6.430 44.733", "Ge 0.986 8.853 46.480", "Ni 2.644 5.560 48.079", "Ni -0.140 7.118 50.902", "Ni -1.339 9.524 51.554", "Ni 1.440 7.960 48.741", "Ge 2.201 6.451 50.345", "Ge 0.308 6.215 47.530", "Ge -0.897 8.635 49.294", "Ge 0.986 8.884 52.121", "Ni 2.635 5.588 53.686", "Ni 1.431 7.996 54.348", "Ge 0.297 6.249 53.140", "Ge -0.906 8.657 54.894", "Ni -2.541 11.950 45.259", "Ni -3.741 14.330 45.918", "Ge -0.218 11.276 44.697", "Ge -5.419 5.657 46.475", "Ni 0.235 10.379 48.083", "Ni -2.546 11.936 50.901", "Ni -3.749 14.340 51.548", "Ni -0.966 12.791 48.741", "Ge -0.207 11.271 50.343", "Ge -2.100 11.050 47.533", "Ge -3.305 13.451 49.292", "Ge -5.433 5.674 52.121", "Ni 0.227 10.404 53.686", "Ni -0.977 12.812 54.348", "Ge -2.110 11.065 53.140", "Ge -3.314 13.473 54.894"], "doped": ["Ge -0.010 2.310 7.867", "Ge -2.016 13.998 9.198", "Ge -6.037 7.983 10.610", "Ge -0.020 12.047 12.024", "Ge -4.040 6.028 13.439", "Ge 1.978 10.036 14.857", "Ge -2.042 4.017 16.275", "Ge -0.009 6.323 7.868", "Ge -6.029 9.985 9.197", "Ge -6.037 11.996 10.610", "Ge -4.033 8.035 12.024", "Ge -4.040 10.041 13.440", "Ge -2.035 6.022 14.856", "Ge -2.041 8.028 16.274", "Ge -0.010 10.336 7.867", "Ge 1.997 5.972 9.198", "Ge 1.989 7.983 10.610", "Ge -4.033 12.047 12.023", "Ge -4.040 14.054 13.439", "Ge -2.035 10.036 14.857", "Ge -2.041 12.042 16.275", "Ge -4.023 6.323 7.868", "Ge 1.997 9.985 9.197", "Ge -2.024 3.970 10.610", "Ge 3.993 8.035 12.024", "Ge -0.027 2.015 13.440", "Ge -2.035 14.048 14.856", "Ge -6.055 8.028 16.274", "Ge -4.023 10.336 7.867", "Ge -2.016 5.972 9.198", "Ge -2.024 7.983 10.610", "Ge -0.020 4.021 12.023", "Ge -0.027 6.028 13.439", "Ge -6.048 10.036 14.857", "Ge 1.971 4.016 16.275", "Ge -4.023 14.349 7.868", "Ge -2.016 9.985 9.198", "Ge -2.024 11.996 10.610", "Ge -0.020 8.035 12.024", "Ge -0.026 10.041 13.440", "Ge 1.978 6.022 14.856", "Ge 1.972 8.028 16.274", "H -0.009 3.816 7.602", "H -0.009 1.657 6.485", "H -0.009 5.671 6.485", "H -0.009 7.829 7.603", "H -0.009 11.842 7.602", "H -0.010 9.683 6.485", "H -4.023 7.829 7.604", "H -4.023 5.671 6.485", "H -4.023 11.842 7.602", "H -4.022 9.683 6.485", "H -4.022 13.697 6.485", "H -4.022 15.855 7.604", "Ge 3.976 8.029 17.692", "Ge -0.044 2.010 19.110", "Ge -2.051 14.051 20.531", "Ge -6.071 8.033 21.949", "Ge -0.054 12.042 23.361", "Ge -4.078 6.022 24.776", "Ge 1.948 10.040 26.215", "Ge -2.080 4.025 27.634", "Ge 3.947 8.026 29.041", "Ge -0.037 4.018 17.693", "Ge -0.043 6.025 19.112", "Ge -6.065 10.036 20.527", "Ge 1.955 4.016 21.945", "Ge -4.067 8.035 23.368", "Ge -4.072 10.043 24.790", "Ge -2.075 6.016 26.191", "Ge -2.075 8.022 27.599", "Ge -0.074 4.039 29.056", "Ge -0.037 8.029 17.691", "Ge -0.043 10.036 19.109", "Ge 1.962 6.025 20.531", "Ge 1.955 8.032 21.950", "Ge -4.066 12.042 23.361", "Ge -4.073 14.048 24.778", "Ge -2.063 10.045 26.204", "Ge -2.072 12.053 27.626", "Ge -0.075 8.004 29.015", "Ge -0.037 12.044 17.693", "Ge -4.056 6.025 19.112", "Ge 1.961 10.036 20.528", "Ge -2.058 4.017 21.944", "Ge 3.960 8.035 23.370", "Ge -0.059 2.017 24.790", "Ge -2.071 14.052 26.197", "Ge -6.092 8.034 27.612", "Ge -0.076 12.052 29.059", "Ge -4.050 8.029 17.691", "Ge -4.057 10.035 19.109", "Ge -2.052 6.026 20.530", "Ge -2.058 8.033 21.950", "Ge -0.054 4.016 23.362", "Ge -0.061 6.021 24.781", "Ge -6.082 10.050 26.211", "Ge 1.940 4.032 27.637", "Ge -4.080 8.038 29.012", "Ge -4.050 12.043 17.693", "Ge -4.056 14.050 19.112", "Ge -2.052 10.035 20.526", "Ge -2.058 12.040 21.944", "Ge -0.053 8.033 23.370", "Ge -0.054 10.041 24.788", "Ge 1.946 6.020 26.195", "Ge 1.944 8.018 27.617", "Ge -4.074 12.060 29.053", "Ge -0.094 2.016 30.442", "Ge -6.049 6.062 31.917", "Ge -6.093 8.095 33.340", "Ge -0.091 11.996 34.795", "Ge -4.418 6.024 36.166", "Ge -1.862 1.856 37.825", "Ge -0.075 6.041 30.499", "Ge -6.107 10.035 31.839", "Ge -6.084 12.019 33.263", "Ge -4.164 8.153 34.871", "Ge -3.857 10.225 36.292", "Ge -2.296 6.206 37.352", "Ge -0.105 9.997 30.421", "Ge 1.955 6.043 31.905", "Ge 1.953 8.068 33.318", "Ge -4.004 12.017 34.596", "Ge -4.128 14.002 36.001", "Ge -1.263 8.260 38.181", "Ge -4.077 6.059 30.457", "Ge 1.887 10.018 31.829", "Ge -2.182 3.993 33.227", "Ge -0.065 0.086 34.785", "Ge 0.001 2.136 36.214", "Ge -2.410 13.760 37.750", "Ge -4.092 10.032 30.438", "Ge -2.104 6.067 31.915", "Ge -2.138 8.060 33.394", "Ge -0.164 3.928 34.545", "Ge -0.253 5.937 35.889", "Ge -6.010 10.860 37.487", "Ge -4.057 14.062 30.492", "Ge -2.094 9.996 31.860", "Ge -2.008 12.007 33.239", "Ge -0.055 8.079 34.724", "Ge 0.021 9.979 36.362", "Ge 1.794 5.357 37.071", "Ni 3.230 8.787 39.637", "Ni -2.171 2.991 40.037", "Ge -6.546 7.937 39.159", "Ge 0.189 2.485 40.838", "Ni -6.175 7.170 42.440", "Ni 0.635 1.545 43.133", "Ge 3.537 7.804 41.892", "Ge -1.700 2.183 43.666", "Ni -3.277 5.465 39.702", "Ni -4.494 7.989 40.357", "Ge -1.085 4.908 39.108", "Ge -2.235 7.238 40.871", "Ni -0.548 3.932 42.482", "Ni -1.712 6.334 43.114", "Ge -2.825 4.562 41.859", "Ge -4.066 7.024 43.630", "Ni -5.780 10.228 39.738", "Ti 1.370 4.700 39.730", "Ge -3.519 9.822 39.215", "Ge -4.454 12.032 40.870", "Ni -2.931 8.807 42.452", "Ni -4.118 11.202 43.113", "Ge -5.294 9.428 41.983", "Ge 1.551 3.804 43.662", "Ni -0.091 7.081 39.828", "Ni -1.279 9.498 40.284", "Ge 2.098 6.979 38.937", "Ge 1.052 8.867 40.859", "Ni 2.679 5.530 42.463", "Ni 1.447 7.954 43.107", "Ge 0.397 6.097 41.910", "Ge -0.866 8.626 43.642", "Ni -2.487 12.113 39.524", "Ni -3.953 14.294 40.225", "Ge -0.279 11.406 39.072", "Ge -5.401 5.760 40.759", "Ni 0.251 10.408 42.412", "Ni -0.924 12.804 43.065", "Ge -2.057 11.077 41.828", "Ge -3.257 13.452 43.652", "Ni -1.903 10.406 37.705", "Ni 3.085 8.708 45.275", "Ni -2.130 3.093 45.920", "Ge -6.621 8.060 44.730", "Ge 0.216 2.431 46.473", "Ni -6.166 7.170 48.074", "Ni 3.082 8.725 50.902", "Ni -2.134 3.107 51.547", "Ni 0.659 1.548 48.734", "Ge -6.616 8.059 50.342", "Ge 3.533 7.825 47.536", "Ge -1.685 2.213 49.290", "Ge 0.192 2.467 52.122", "Ni -6.194 7.193 53.686", "Ni 0.628 1.575 54.348", "Ge 3.508 7.854 53.140", "Ge -1.709 2.236 54.894", "Ni -3.329 5.513 45.255", "Ni -4.526 7.926 45.903", "Ge -0.991 4.845 44.742", "Ge -2.193 7.263 46.461", "Ni -0.554 3.956 48.069", "Ni -3.341 5.517 50.901", "Ni -4.544 7.923 51.547", "Ni -1.751 6.368 48.726", "Ge -1.002 4.850 50.337", "Ge -2.890 4.621 47.525", "Ge -4.089 7.033 49.287", "Ge -2.215 7.281 52.121", "Ni -0.576 3.983 53.686", "Ni -1.780 6.391 54.348", "Ge -2.913 4.644 53.140", "Ge -4.117 7.052 54.894", "Ni -5.722 10.323 45.265", "Ni 1.087 4.697 45.930", "Ge -3.373 9.671 44.711", "Ge -4.597 12.072 46.475", "Ni -2.950 8.776 48.075", "Ni -5.747 10.332 50.898", "Ni 1.072 4.713 51.545", "Ni -4.158 11.181 48.733", "Ge -3.407 9.664 50.341", "Ge -5.285 9.430 47.532", "Ge 1.523 3.817 49.287", "Ge -4.624 12.095 52.122", "Ni -2.984 8.799 53.686", "Ni -4.188 11.206 54.348", "Ge -5.321 9.460 53.140", "Ge 1.501 3.841 54.894", "Ni -0.111 7.117 45.252", "Ni -1.307 9.528 45.920", "Ge 2.225 6.440 44.711", "Ge 1.012 8.862 46.475", "Ni 2.662 5.562 48.080", "Ni -0.128 7.120 50.898", "Ni -1.332 9.527 51.549", "Ni 1.458 7.968 48.737", "Ge 2.211 6.453 50.344", "Ge 0.326 6.225 47.528", "Ge -0.881 8.639 49.293", "Ge 0.993 8.887 52.121", "Ni 2.635 5.588 53.686", "Ni 1.431 7.996 54.348", "Ge 0.297 6.249 53.140", "Ge -0.906 8.657 54.894", "Ni -2.519 11.936 45.263", "Ni -3.726 14.333 45.928", "Ge -0.192 11.286 44.696", "Ge -5.397 5.655 46.471", "Ni 0.254 10.383 48.079", "Ni -2.535 11.937 50.899", "Ni -3.741 14.342 51.547", "Ni -0.949 12.791 48.735", "Ge -0.194 11.271 50.341", "Ge -2.079 11.043 47.530", "Ge -3.289 13.451 49.290", "Ge -5.427 5.676 52.121", "Ni 0.227 10.404 53.686", "Ni -0.977 12.812 54.348", "Ge -2.110 11.065 53.140", "Ge -3.314 13.473 54.894"]}, "notes_on_the_results": {"warnings": ["In r²SCAN the Fermi level of the clean and doped cells lies at or past a band edge of Ge. Carriers then limit the shift, which depends on the method's gap and the slab's thickness.", "In HSE06 the Fermi level of the clean cell lies at or past a band edge of Ge. Carriers then limit the shift, which depends on the method's gap and the slab's thickness."]}, "run_times": ["r²SCAN relaxation in our DFT code, 31 runs (265 to 266 atoms): 671 to 1,620 s each on 32 vCPUs (AMD EPYC).", "search of the dopant's sites with the learned potential PET-MAD (265 atoms): 1,432 s on 16 vCPUs (AMD EPYC).", "r²SCAN single point in our DFT code, 8 runs (2 to 265 atoms): 5 to 608 s each on 16 vCPUs (AMD EPYC).", "r²SCAN single point in our DFT code, 9 runs (265 atoms): 443 to 649 s each on 32 vCPUs (AMD EPYC).", "run in our DFT code that needed a larger machine (265 atoms): 929 s on 32 vCPUs (AMD EPYC).", "r²SCAN single point in our DFT code (265 atoms): 1,042 s on 60 vCPUs (Intel Xeon).", "HSE06 single point in our DFT code, 6 runs (265 atoms): 758 to 1,704 s each on 60 vCPUs (Intel Xeon).", "r²SCAN band edges of a bulk crystal in our DFT code, 2 runs (2 atoms): 6 to 7 s each on 16 vCPUs (AMD EPYC).", "HSE06 band edges of a bulk crystal in our DFT code (2 atoms): 9 s on 16 vCPUs (AMD EPYC)."]}